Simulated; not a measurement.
{"formula": "BiSbTe3", "space_group": "P2/m", "property": "point defect", "of": {"defect": "Zr on Bi's site"}, "method": {"name": "DD-RSH-CAM supercell at one k-point, with the atoms relaxed from where r²SCAN+rVV10 left them after a search in PBEsol, and corrected for its size, with r²SCAN+rVV10's changes of energy in a larger supercell of 100 atoms", "program": "VASP 6.6.1, with our DFT code for the band gap and the permittivities, and pydefect 0.10.1 for the correction", "known_error": "Seventeen donors' levels were 0.19 eV from measured ones on average, but the six deeper than 0.1 eV were 0.4 off and the worst 1.7; those tests had no larger supercell and no relaxation in the hybrid. This method failed a later check on impurities in Ge, which was that check's only host with a gap under 1 eV. It missed 3 of 7 measured levels, and we allowed at most a fifth. With each missed one put at a band edge, it was off by 30% of the gap on average, and a guess of mid-gap by 38%. That leaves out 23 more, which it hadn't settled or hadn't been run for."}, "notes": ["Those differ slightly, which adds to the error of any difference between the runs, and can by itself fail a check.", "Only the nearest neighbours are listed, so longer bonds may be left out.", "A shallow level's depth isn't the hybrid's own, since the model takes its mass and permittivity from the study in r²SCAN.", "The remaining notes are on the crystal's structure and ground state.", "The ground state's two gaps alone don't show whether spin–orbit coupling has inverted the bands.", "Without spin–orbit coupling, the gap in r²SCAN+rVV10 of a compound of Pb, Bi or Po can be far wider than the real one, as it is in PbTe and Bi₂Te₃.", "With spin–orbit coupling a gap in r²SCAN+rVV10 is usually too narrow, unless the bands are inverted, so it needn't be nearer the real one than the gap without."], "caution": "Some of these results are doubtful; see the notes after them.", "structure": {"cell": {"a": 7.521, "b": 4.338, "c": 10.715, "beta": 103.49}, "sites": [["Bi", "2m", 0.3964, 0, 0.1946], ["Sb", "2n", 0.1015, 0.5, 0.8087], ["Te", "1a", 0, 0, 0], ["Te", "1e", 0.5, 0.5, 0], ["Te", "2m", 0.207, 0, 0.6467], ["Te", "2n", 0.2762, 0.5, 0.3593]], "relaxed_in": "r²SCAN+rVV10", "starting_structure": "an ordered model of a disordered alloy, made by putting other elements into a structure from the Materials Project or the Crystallography Open Database and relaxing it with the learned potential PET-OMat"}, "values": {"host_band_gap_eV": 0.49, "stable_charges": [1, 0], "further_charges_may_be_stable": true, "transition_levels": [{"charges": "+1/0", "above_valence_band_eV": 0.49, "below_conduction_band_eV": 0.0, "kind": "shallow donor"}]}, "ground_state": {"method": "r²SCAN+rVV10", "program": "our DFT code", "energy_above_hull_meV_per_atom": 0, "magnetic_order": "none"}, "notes_on_the_results": {"notes": ["Charges from +1 to −1 were calculated, in a supercell of 50 atoms whose images lie 11.5 Å apart. There, at one mean-value k-point, away from Γ, VASP relaxed 16 defect structures with PBEsol, and then, with r²SCAN+rVV10, the best at each charge that the defect held. A relaxation stops, often at its first step in the second functional, once it is predicted to gain under 4 meV more in the first or 8 meV in the second, and that gain is counted. One that runs out of steps may have up to 50 meV left. The size correction (after Kumagai and Oba) uses a static permittivity of 23 to 154 by axis, from our DFT code's perturbation theory with r²SCAN. That functional gives this crystal a direct gap of only 0.49 eV, so the permittivity is a rough one, from a coarse k-mesh that avoids the points of high symmetry.", "VASP then relaxed the perfect cell and two of the defect's structures in DD-RSH-CAM, on the same lattice but without dispersion forces. The perfect cell's atoms moved by up to 0.06 Å, which gained 0.08 eV, and the defect's structures were given the same moves beforehand. The valence-band top is the perfect cell's highest level, moved by r²SCAN's step from its k-point to the true top. The gap of 0.49 eV is DD-RSH-CAM's by our DFT code on r²SCAN's structure, plus the 0.01 eV by which relaxing widened it at the cell's k-point. These values leave out spin–orbit coupling, which narrows the ground state's gap by 0.37 eV. DD-RSH-CAM's share of exact exchange falls from 100% at short range to 3% at long range, which is the inverse of the crystal's electronic permittivity, and is half way between at 0.4 Å.", "With r²SCAN+rVV10, VASP also relaxed the states that are stable or nearly so in a larger supercell, of 100 atoms whose images lie 15.1 Å apart, and corrected them likewise. That changed their energies by +0.15 eV at +1. DD-RSH-CAM wasn't run in that cell, and its energies at those charges are given the same changes.", "As the Fermi level rises through the gap, the defect's charge goes from +1 to 0. (+1/0) is shallow: no deeper state of its electron was found, and a hydrogen-like model with a calculated band mass of 0.17 free-electron masses binds it by under 0.01 eV. No negative state was found to be stable in the gap.", "Counting from the valence-band top, the study from r²SCAN+rVV10's energies, in HSE06's gap of 0.6 eV, has (+1/0) shallow, under 0.01 eV from the conduction-band bottom by a hydrogen-like model.", "At a charge of +1, it has 6 Te at 2.92 to 2.95 Å, where Bi had 6 Te at 3.06 to 3.22 Å.", "In DD-RSH-CAM some of the charge is in a band at a charge of 0, so that state is left out.", "The defect's own relaxation in DD-RSH-CAM gained 0.02 eV at +1.", "Where Zr has a partly filled d or f shell, its levels are less sure, since its starting structures and spins come from semilocal functionals, and a hybrid too can misplace such a shell. At a charge of −1 the extra electrons spread widely from each of the search's usual starting structures that settled in PBEsol, whose conduction band lies too low. So four distorted starting structures were relaxed again at a k-point where that band lies 0.32 eV higher. None gave a settled structure with those electrons localised in the gap. A DX centre isn't ruled out.", "These further numbers aren't settled. A state at a charge of 0 isn't counted, since some of the charge is in a band. If it is counted, then by DD-RSH-CAM's own states, at +1 and 0, (+1/0) lies 0.05 eV inside the conduction band. The energy of so spread an electron depends on the cell. At its one k-point, the perfect crystal's lowest empty level lies 0.23 eV above the conduction-band bottom, and the electron gains up to 0.06 eV by exchange with itself.", "The functionals r²SCAN+rVV10, HSE06 and DD-RSH-CAM agree that this defect can turn positive (a donor level), and that it is stable at a charge of +1 and 0. A level counts here however deep it is, and needn't dope the crystal. Further charges may be stable in each. The one level that can be compared is (+1/0): r²SCAN+rVV10, HSE06 and DD-RSH-CAM make it shallow by the same hydrogen-like model, and differ by under 1% of the gap. These results aren't independent: each hybrid starts from r²SCAN+rVV10's structures and spins and tries no other charge, and r²SCAN+rVV10 takes HSE06's band edges."]}, "run_times": {"this_property": ["Our DFT code, r²SCAN DFPT permittivity and Born charges with their ground state (10 atoms, 120 k-points, further k-points of its own for the field's response): 3.1 min on 16 vCPUs (AMD EPYC).", "Our DFT code, RPA@r²SCAN dielectric matrix at one q-point with its ground state (10 atoms, 2 k-points, 1,418 empty bands, 150 eV screening cutoff): 35 s on 16 vCPUs (AMD EPYC).", "Our DFT code, DD-RSH-CAM single point (10 atoms, 50 k-points): 3.5 min on 16 vCPUs (AMD EPYC).", "Our DFT code, DD-RSH-CAM's screened stand-in single point with band energies (10 atoms, 50 k-points, bands at 8 k-points): 4.7 min on 16 vCPUs (AMD EPYC).", "Our DFT code, r²SCAN single point, 2 runs (10 atoms): 9 s (30 k-points) and 19 s (120 k-points) on 4 vCPUs (AMD EPYC).", "Our DFT code, r²SCAN single point with band energies (10 atoms, 72 k-points, bands at 124 k-points): 15 s on 16 vCPUs (AMD EPYC).", "Our DFT code, r²SCAN single point with band energies, 3 runs (10 atoms): from 14 s (70 k-points, bands at 4 k-points) to 20 s (72 k-points, bands at 33 k-points) on 4 vCPUs (AMD EPYC), summing to 49 s.", "Our DFT code, HSE06 single point with band energies (10 atoms, 50 k-points, bands at 7 k-points): 4.8 min on 16 vCPUs (AMD EPYC).", "Our DFT code, r²SCAN DFPT permittivity and Born charges with their ground state (10 atoms, 30 k-points): 2.0 min on 16 vCPUs (AMD EPYC).", "Our DFT code, r²SCAN DFPT Γ-point phonons with their ground state (10 atoms, 30 k-points): 6.3 min on 16 vCPUs (AMD EPYC).", "pydefect, finite-size charge corrections, 17 runs: 2 to 5 s each on 4 vCPUs (AMD EPYC), summing to 55 s.", "Its runs, timed or not, include those on the perfect crystal, and the semilocal search for the defect's structures."]}}